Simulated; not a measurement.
{"formula": "Y5Si3", "space_group": "P6_3/mcm", "property": "a calculation that gave no result", "of": "relaxed structure and ground state", "method": {"name": "vdW-DF-cx", "program": "VASP 6.6.1", "in_general": "The crystal is relaxed with density functional theory in VASP, a plane-wave PAW code, using vdW-DF-cx, a nonlocal van der Waals functional, with spin. DFT starts from a learned potential's guess (PET-MAD or PET-OMat) where that lies near the starting structure, and from the starting structure too where the guess goes far. A few collinear magnetic orders are tried wherever a moment survives, and the relaxation keeps the starting symmetry unless such an order lowers it. All this is at 0 K, for perfectly ordered crystals, without zero-point energy, spin–orbit coupling or a Hubbard U. VASP gives the energies, forces and stresses, and our own optimiser moves the atoms and the cell, with the stress corrected for the finite cutoff."}, "notes": ["Its times may leave out other runs that it had begun."], "structure": {"relaxed_in": null, "starting_structure": "a calculated one from the Materials Project", "before_relaxation": {"space_group": "P6_3/mcm", "cell": {"a": 8.453, "c": 6.401}, "sites": [["Y", "4d", "1/3", "2/3", 0], ["Y", "6g", 0.2434, 0, 0.25], ["Si", "6g", 0.6061, 0, 0.25]]}}, "notes_on_the_results": {"notes": ["The electrons did not reach self-consistency."]}, "run_times": {"this_calculation": ["VASP, vdW-DF-cx single point, with its SCF unconverged, 2 runs (16 atoms, 3×3×3 k-mesh, spin-polarised, light settings): 15 to 25 min each on 32 vCPUs (AMD EPYC).", "VASP, check of an input that wasn't run, unfinished: 2 s on 32 vCPUs (AMD EPYC).", "Together these used 22 vCPU-hours."]}}